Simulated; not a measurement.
{"formula": "TiNiCu", "space_group": "Pnma", "property": "optical response and colour of a metal", "method": {"name": "r²SCAN", "program": "dft", "known_error": "In our tests on 21 metals, its reflectance near 633 nm missed the measured one by 4 percentage points in the median, but by 19 to 28 in copper, TiN and AuAl₂, and in an earlier test by 38 in VN."}, "notes": ["The spectrum is that of independent particles, without local fields or spin–orbit coupling. The free electrons' damping isn't calculated, but taken as 0.1 eV. The transitions between bands are smeared by 0.1 eV, and their lifetimes, which would smooth peaks and dips, are left out.", "A reflectance is a flat surface's at normal incidence, and the colour is that of its mirror reflection in daylight. They and ε are means over polarisations. The film is free-standing and has that mean ε, and the sunlight is AM1.5G. The sphere is far smaller than the wavelength, and a value for a range is a mean over photon energy.", "r²SCAN puts the filled d bands of Cu too high, so any transitions from them begin too low, in a true metal by some tenths of an eV.", "The lowest plasmon is taken as the first energy at which ε₁ rises through zero with an ε₂ under 2, or under 5 if that zero is sharp. The strongest peak of energy loss can lie far higher. Over 8 eV ε₁ often grazes zero, so the plasmon can be many eV wide, and another zero could have counted. Its energy hasn't been tested against measurement."], "values": {"unscreened_plasma_energy_of_free_electrons_eV": 3.78, "least_unscreened_plasma_energy_over_polarisations_eV": 3.12, "polarisation_of_plasmon_and_onset": "along b", "lowest_plasmon_eV": 13.92, "interband_onset_eV": null, "reflectance_percent": {"450 nm": 57, "550 nm": 52, "633 nm": 50, "650 nm": 50}, "permittivity_at_633_nm": {"ε1": 13, "ε2": 22}, "interband_ε2": {"0.5 eV": 21, "0.75 eV": 20, "1 eV": 16, "1.25 eV": 17, "1.5 eV": 22, "2 eV": 21, "3 eV": 25, "5 eV": 9.4}, "colour_CIELAB": {"L*": 77, "a*": -1, "b*": -5, "C*": 5}, "sunlight_absorbed_by_an_opaque_piece_percent": 47, "daylight_through_a_10_nm_film_percent": 17, "width_of_hyperbolic_range_eV": 0.0, "absorption_of_a_small_sphere_in_water_um2_per_um3": {"400 to 700 nm": 8.3, "700 to 1350 nm": 4.0}, "mean_interband_ε2_from_800_to_2500_nm": 18}, "structure": {"cell": {"a": 6.22, "b": 3.102, "c": 7.847}, "sites": [["Ti", "4c", 0.1216, 0.25, 0.241], ["Ni", "4c", 0.1301, 0.25, 0.909], ["Cu", "4c", 0.1233, 0.25, 0.5756]], "relaxed_in": "r²SCAN", "starting_structure": "a calculated one from the Open Quantum Materials Database"}, "ground_state": {"method": "r²SCAN", "program": "dft", "energy_above_hull_meV_per_atom": 0, "magnetic_order": "none"}, "notes_on_the_results": {"notes": ["The free electrons' plasma energy is 3.78 eV (4.0 along a, 4.2 along b and 3.1 along c). The plasmon is given for light polarised along b, where the crystal conducts best. That polarisation's ε₁ first rises through zero at 0.88 eV, but with an ε₂ of 17 that is too damped to count as a plasmon. The lowest zero that is sharp, or has little loss, is the plasmon at 13.92 eV.", "Up to 8 eV, the mean ε₂ of the transitions between bands has local peaks of 22 at 0.5 eV and 29 at 2.6 eV. For light polarised along b, the ε₂ of the transitions between bands is already over 1 at 0.3 eV, the lowest energy that is looked at, so no onset is given. A clear window, in which it stays under 1 just above the plasmon, is looked for only where the plasmon lies under 5 eV.", "At 633 nm, depending on the polarisation, it reflects 47% along a, 50% along b and 53% along c, a contrast of 7 points by the unrounded values.", "The absorption of a small sphere of it in water has no strong, clear peak between 0.5 and 5 eV, but rises to 57 μm² per μm³ by 5 eV. The sphere's plasmon needs ε₁ near −3.5 and a small ε₂.", "From 0.57 eV to 0.93 eV, ε₁ is negative for one polarisation and positive for another, and that is the widest of several such stretches. But to count as hyperbolic it has to be larger in size than ε₂ in both, and no such range is 0.05 eV wide. Within that stretch it comes nearest at 0.62 eV, where ε is −10 + 32i along a, −15 + 30i along b and 7.1 + 15i along c."]}, "run_times": {"this_property": ["r²SCAN single point with independent-particle optics (12 atoms, 400 k-points, 200-point k-mesh for the optics, 189 bands, k·p interpolation between the k-points): 2.5 min on 4 vCPUs (AMD EPYC)."]}}